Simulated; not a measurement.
{"material": "amorphous SiO₂/largely crystalline HfO₂ with an oxide layer of 50% Dy and 50% In, at 3.6×10¹⁴ cations/cm²", "family": "thinner and thicker dipole layers between amorphous silica and largely crystalline hafnia", "design": {"dopant": "Dy", "codopant": "In", "share": 50, "cations": 4}, "added_cations_1e14_per_cm2": {"Dy": 1.81, "In": 1.81}, "method": "Learned potentials made this structure. NEP89 quenched the two films, and PET-MAD relaxed them, and then, with every mass set to 25 u, melted the middle of the stack at 5000 K, held it at 3200 K for 4.5 ps, cooled it to 1400 K in 9 ps and then to 100 K, and relaxed it. r²SCAN in our DFT code at 500 eV (PAW, Γ point, dipole correction) then relaxed it for up to 12 steps, towards 0.12 eV/Å. Atoms tagged 0 stayed where the potentials put them, and those tagged 2 moved as one body. The undoped stacks' and crystalline oxides' values were calculated beforehand in our DFT code, with the same PAW files. A threshold shift is the vacuum step of a blank, which is the same stack with a layer of HfO₂, less this stack's. The learned potential is poor for open 4f shells, so it melted Y in place of Dy, and only the DFT relaxation tells the two apart. There Dy is trivalent, with its 4f electrons held in the core, so their levels are left out of the gap. The blank's layer has as many cations as this one. What HSE06 adds to the blank is taken from a blank with eight. No cell was tested for whether bonds still join the silica to the hafnia.", "check_against_measurements": "At this dose the method failed its check. With La, Al and Y, mean shifts from the blank were 0.165 V off, where predicting no shift gives 0.166, though the three came out in the measured order. From the stack with no layer, which wasn't the check's zero, they were 0.05 V off. The measured values were interpolated or scaled from other doses, and the other elements and quantities are unchecked at this one. Measured with Dy alone, in other stacks: about −0.25 V from a 1 nm cap, of which an unknown share reached the interface (Van Elshocht et al., Journal of Vacuum Science and Technology B 27, 209, 2009). No measured shift was compared for In.", "limits": "There is no silicon channel, gate metal or fixed charge, and the layer was put at the interface by hand. The potentials have no explicit long-range electrostatics. PET-MAD's energies favour large dipoles more than r²SCAN's do, so it probably exaggerates differences between layers. The slab's free faces can set its gap. The melt's height is fixed by an assumed volume for each oxide, which the added thickness mostly repeats.", "note": "This is one small glass. Its step scatters from glass to glass by 0.6 to 1.2 V, depending on the layer, so only the mean of many is a prediction. A state's shares are as our DFT code divides it among the atoms, and another division would give other shares.", "caution": "Some of these results are doubtful; see the notes after them.", "zero_of_the_shifts": "The blank only adds HfO₂ to HfO₂, which should shift nothing, yet its vacuum step lies 0.21 ± 0.05 V from that of the stack with no layer, for an unknown cause. So the zero of these shifts is unsure by about that much, and those from the blank were mostly more negative than the measured ones. This layer's mean shift is negative from the blank and positive from the stack with no layer, so the calculation doesn't show which way it moves a threshold.", "threshold_shift_of_all_cells_V": {"mean": -0.118, "standard_error": 0.064, "cells": 128, "mean_from_the_stack_with_no_layer": 0.095}, "r2SCAN": {"vacuum_step_hafnia_less_silica_eV": -1.042, "slab_gap_eV": 3.785, "highest_filled_state_shares": {"O": 0.95, "Si": 0.0, "Hf": 0.05, "Dy": 0.0, "In": 0.0}, "lowest_empty_state_shares": {"O": 0.55, "Si": 0.03, "Hf": 0.06, "Dy": 0.01, "In": 0.35}, "threshold_shift_V": -0.691, "largest_force_left_eV_per_angstrom": 0.101, "dopants": {"Dy": {"effective_coordination_number": 5.34, "oxygen_bond_angstrom": 2.285, "share_of_its_oxygens_on_Si": 0.18, "share_of_its_oxygens_on_Hf": 0.91}, "In": {"effective_coordination_number": 4.73, "oxygen_bond_angstrom": 2.117, "share_of_its_oxygens_on_Si": 0.25, "share_of_its_oxygens_on_Hf": 0.75}}, "Si_O_Si_bridges": 43, "oxygens_on_one_Si": 10, "O_O_bonds": 0}, "structure_from_the_learned_potentials": {"cell_angstrom": [10.5, 10.5, 27.0], "elements": "O O O O Si O O Si Si Si O O Si O O O O Si Si O O O O O Si Si O Si O O O O O Si Si Si O Si Si Si Si O O O O O O Si O O O O O O O O O O Si Si Si O O Si O O Si O O O Si O O O O O Hf O O Hf O O O O Hf O O O O O O O Hf O Hf O Hf O O Hf O O Hf Hf Hf Hf O Hf Hf O O Hf O O Hf O O O O O O Hf Hf O Hf O O O O O Hf Hf Hf O O Hf O Hf O O Hf O O O O Dy In Dy O O O O O In", "tags": "1011010000011000100100010110010101111111100011011001010111101110100100012111122221221221111122111222111211122112121221212111211212122222122112221111111111", "positions_angstrom": [[2.611, 6.703, 10.075], [8.428, 9.501, 7.181], [1.249, 2.559, 9.326], [0.342, 5.515, 10.325], [6.46, 1.243, 5.705], [6.682, 3.677, 11.245], [7.334, 5.438, 5.422], [0.918, 10.482, 6.219], [5.293, 10.36, 7.949], [8.407, 6.592, 5.88], [3.147, 2.494, 5.788], [8.886, 4.881, 11.781], [7.18, 8.208, 11.159], [2.041, 4.934, 5.758], [6.105, 4.55, 7.671], [6.341, 0.931, 7.297], [4.982, 10.355, 9.507], [0.314, 2.493, 8.031], [7.405, 8.448, 7.877], [1.677, 10.139, 9.953], [0.814, 1.424, 6.941], [8.409, 8.034, 5.049], [5.873, 8.886, 7.488], [4.853, 5.352, 9.787], [0.693, 5.272, 6.626], [4.927, 10.257, 11.101], [5.496, 1.212, 11.616], [3.574, 0.929, 5.833], [9.287, 2.164, 8.425], [5.174, 2.712, 9.429], [3.861, 0.274, 7.309], [3.504, 9.955, 11.797], [2.281, 0.068, 5.321], [0.519, 9.489, 9.02], [1.492, 2.242, 16.181], [10.478, 4.958, 11.798], [3.955, 5.852, 12.287], [1.127, 6.596, 9.413], [8.997, 1.223, 9.752], [7.299, 5.031, 11.895], [2.031, 0.082, 11.477], [7.872, 6.982, 7.372], [10.147, 10.115, 5.27], [5.003, 0.852, 5.035], [8.118, 8.956, 12.259], [0.314, 7.976, 9.54], [0.218, 3.897, 7.29], [6.223, 2.257, 10.583], [2.398, 1.669, 11.48], [9.927, 5.966, 5.855], [1.153, 6.205, 7.853], [5.744, 8.933, 11.512], [7.592, 0.254, 5.044], [0.89, 10.349, 12.589], [3.555, 4.084, 7.798], [7.395, 1.361, 9.93], [3.09, 2.254, 15.98], [6.169, 2.686, 16.181], [1.784, 2.957, 10.782], [6.264, 4.364, 6.04], [3.573, 5.574, 10.76], [9.653, 10.295, 9.334], [2.849, 4.125, 10.666], [4.898, 4.13, 8.712], [9.596, 1.566, 11.207], [6.743, 2.852, 5.59], [3.355, 4.049, 6.173], [0.659, 3.462, 11.863], [0.94, 9.397, 7.423], [4.732, 4.597, 5.484], [8.635, 9.6, 5.572], [7.478, 8.402, 9.547], [4.583, 9.485, 20.15], [3.404, 9.869, 16.095], [7.868, 1.452, 13.519], [8.333, 4.041, 18.376], [9.996, 1.488, 13.16], [7.352, 0.739, 21.91], [2.054, 9.483, 19.944], [0.812, 2.486, 21.532], [7.352, 7.741, 21.921], [0.939, 3.776, 16.334], [7.352, 4.234, 21.916], [4.909, 4.239, 21.958], [10.235, 5.109, 15.121], [4.908, 7.733, 21.961], [4.588, 2.488, 20.145], [2.881, 7.712, 18.034], [8.682, 0.602, 18.248], [8.434, 7.825, 18.349], [10.061, 5.95, 17.07], [9.518, 10.252, 14.302], [6.057, 2.486, 21.539], [9.83, 9.485, 20.153], [4.595, 6.672, 17.243], [6.574, 6.303, 16.669], [7.625, 3.076, 14.736], [4.91, 0.738, 21.961], [7.303, 5.994, 19.961], [6.056, 9.485, 21.542], [9.565, 3.42, 13.999], [7.968, 9.66, 16.072], [7.453, 9.929, 14.06], [0.807, 5.986, 21.535], [7.453, 2.244, 17.79], [7.115, 9.387, 17.899], [0.661, 1.511, 14.955], [3.469, 7.736, 20.43], [6.052, 5.987, 21.542], [8.242, 4.796, 15.747], [6.351, 8.172, 14.197], [8.716, 7.737, 20.443], [0.999, 1.132, 17.343], [7.302, 9.487, 19.957], [7.186, 6.464, 14.739], [4.586, 5.988, 20.142], [10.164, 4.24, 21.963], [5.568, 0.123, 14.795], [2.105, 7.739, 21.908], [6.104, 0.715, 17.855], [9.832, 5.989, 20.149], [9.813, 0.329, 16.358], [2.204, 9.691, 17.681], [1.425, 6.29, 15.434], [3.472, 4.237, 20.427], [8.683, 2.078, 16.175], [5.49, 8.377, 17.782], [2.059, 2.488, 19.944], [9.089, 6.941, 14.57], [2.105, 4.233, 21.901], [8.241, 5.9, 17.733], [3.474, 0.736, 20.427], [8.72, 4.238, 20.441], [10.165, 0.737, 21.961], [9.835, 2.49, 20.149], [0.81, 9.483, 21.534], [0.578, 5.756, 13.085], [8.722, 0.737, 20.439], [2.105, 0.734, 21.898], [3.675, 5.02, 17.881], [4.588, 1.043, 16.486], [2.056, 5.992, 19.948], [10.163, 7.734, 21.965], [7.307, 2.492, 19.955], [2.521, 8.275, 13.714], [0.453, 8.465, 14.27], [4.327, 8.878, 14.486], [1.624, 5.685, 17.69], [4.304, 6.778, 15.302], [6.986, 6.574, 11.479], [6.881, 4.853, 13.497], [0.581, 9.213, 16.402], [3.495, 0.61, 18.271], [2.777, 6.213, 13.879]]}, "structure_after_r2SCAN": {"cell_angstrom": [10.5, 10.5, 27.0], "elements": "O O O O Si O O Si Si Si O O Si O O O O Si Si O O O O O Si Si O Si O O O O O Si Si Si O Si Si Si Si O O O O O O Si O O O O O O O O O O Si Si Si O O Si O O Si O O O Si O O O O O Hf O O Hf O O O O Hf O O O O O O O Hf O Hf O Hf O O Hf O O Hf Hf Hf Hf O Hf Hf O O Hf O O Hf O O O O O O Hf Hf O Hf O O O O O Hf Hf Hf O O Hf O Hf O O Hf O O O O Dy In Dy O O O O O In", "tags": "1011010000011000100100010110010101111111100011011001010111101110100100012111122221221221111122111222111211122112121221212111211212122222122112221111111111", "positions_angstrom": [[2.644, 6.7, 10.046], [8.428, 9.501, 7.181], [1.284, 2.553, 9.292], [0.398, 5.463, 10.272], [6.46, 1.243, 5.705], [6.766, 3.66, 11.071], [7.334, 5.438, 5.422], [0.918, 10.482, 6.219], [5.293, 10.36, 7.949], [8.407, 6.592, 5.88], [3.147, 2.494, 5.788], [8.924, 4.85, 11.67], [7.264, 8.187, 11.124], [2.041, 4.934, 5.758], [6.105, 4.55, 7.671], [6.341, 0.931, 7.297], [4.987, 10.334, 9.504], [0.314, 2.493, 8.031], [7.405, 8.448, 7.877], [1.76, 10.108, 9.904], [0.814, 1.424, 6.941], [8.409, 8.034, 5.049], [5.873, 8.886, 7.488], [4.893, 5.363, 9.762], [0.693, 5.272, 6.626], [4.996, 10.275, 11.096], [5.518, 1.248, 11.579], [3.574, 0.929, 5.833], [9.287, 2.164, 8.425], [5.17, 2.682, 9.372], [3.861, 0.274, 7.309], [3.581, 9.93, 11.796], [2.281, 0.068, 5.321], [0.558, 9.473, 9.02], [1.548, 2.193, 16.031], [10.513, 4.894, 11.729], [4.019, 5.854, 12.236], [1.156, 6.588, 9.405], [9.005, 1.19, 9.712], [7.341, 5.0, 11.766], [2.111, 0.063, 11.424], [7.872, 6.982, 7.372], [10.147, 10.115, 5.27], [5.003, 0.852, 5.035], [8.275, 8.855, 12.197], [0.349, 7.968, 9.562], [0.218, 3.897, 7.29], [6.253, 2.231, 10.496], [2.507, 1.641, 11.39], [9.927, 5.966, 5.855], [1.153, 6.205, 7.853], [5.881, 9.003, 11.534], [7.592, 0.254, 5.044], [0.94, 10.346, 12.493], [3.555, 4.084, 7.798], [7.395, 1.268, 9.875], [3.14, 2.22, 15.797], [6.195, 2.641, 16.004], [1.861, 2.935, 10.731], [6.264, 4.364, 6.04], [3.61, 5.577, 10.726], [9.693, 10.275, 9.32], [2.913, 4.116, 10.619], [4.898, 4.13, 8.712], [9.619, 1.592, 11.126], [6.743, 2.852, 5.59], [3.355, 4.049, 6.173], [0.73, 3.417, 11.811], [0.94, 9.397, 7.423], [4.732, 4.597, 5.484], [8.635, 9.6, 5.572], [7.51, 8.411, 9.523], [4.653, 9.419, 19.935], [3.434, 9.812, 15.878], [7.886, 1.404, 13.367], [8.387, 3.969, 18.169], [10.024, 1.463, 13.064], [7.422, 0.673, 21.695], [2.124, 9.417, 19.729], [0.882, 2.419, 21.317], [7.422, 7.675, 21.706], [0.974, 3.717, 16.189], [7.422, 4.168, 21.701], [4.979, 4.173, 21.743], [10.251, 5.05, 15.004], [4.979, 7.667, 21.746], [4.658, 2.421, 19.93], [2.902, 7.631, 17.822], [8.733, 0.543, 18.05], [8.461, 7.761, 18.139], [10.074, 5.865, 16.927], [9.548, 10.226, 14.166], [6.127, 2.42, 21.324], [9.901, 9.419, 19.938], [4.61, 6.604, 17.044], [6.574, 6.232, 16.476], [7.629, 3.023, 14.567], [4.98, 0.672, 21.746], [7.373, 5.928, 19.746], [6.126, 9.419, 21.327], [9.586, 3.384, 13.857], [7.998, 9.606, 15.894], [7.476, 9.88, 13.928], [0.877, 5.92, 21.32], [7.495, 2.181, 17.594], [7.132, 9.31, 17.71], [0.711, 1.476, 14.81], [3.539, 7.669, 20.215], [6.122, 5.92, 21.327], [8.247, 4.744, 15.578], [6.365, 8.119, 14.05], [8.786, 7.671, 20.228], [1.056, 1.077, 17.18], [7.372, 9.421, 19.742], [7.199, 6.412, 14.565], [4.656, 5.922, 19.927], [10.234, 4.173, 21.748], [5.583, 0.076, 14.596], [2.175, 7.673, 21.693], [6.152, 0.644, 17.644], [9.902, 5.923, 19.934], [9.859, 0.285, 16.202], [2.251, 9.616, 17.465], [1.435, 6.242, 15.335], [3.542, 4.171, 20.212], [8.707, 2.014, 15.978], [5.514, 8.304, 17.601], [2.129, 2.422, 19.729], [9.096, 6.895, 14.428], [2.176, 4.166, 21.686], [8.244, 5.832, 17.55], [3.544, 0.67, 20.212], [8.79, 4.172, 20.227], [10.235, 0.671, 21.746], [9.905, 2.423, 19.934], [0.881, 9.417, 21.319], [0.593, 5.713, 13.002], [8.792, 0.671, 20.224], [2.175, 0.668, 21.683], [3.726, 4.937, 17.691], [4.625, 0.984, 16.293], [2.126, 5.926, 19.733], [10.233, 7.668, 21.75], [7.378, 2.425, 19.74], [2.48, 8.191, 13.532], [0.415, 8.404, 14.094], [4.313, 8.838, 14.234], [1.65, 5.603, 17.527], [4.307, 6.756, 15.123], [7.022, 6.559, 11.403], [6.89, 4.779, 13.342], [0.608, 9.157, 16.215], [3.543, 0.535, 18.052], [2.763, 6.15, 13.784]]}, "notes_on_the_results": {"known_limit": "Where our DFT code holds a lanthanide's 4f shell in the core, it uses pslibrary's PAW files with an added f projector. That projector was set by agreement with VASP, so a repeat in VASP isn't wholly independent. "}, "run_times": ["melt and quench of 2 cells with the learned potential PET-MAD, 64 runs (154 atoms): 1,740 to 5,097 s each on 4 vCPUs (AMD EPYC, Intel Xeon).", "r²SCAN relaxation in our DFT code, 128 runs (154 atoms): 79 to 1,364 s each on 16 vCPUs (AMD EPYC, Intel Xeon).", "HSE06 single point in our DFT code, 4 runs (154 atoms): 399 to 471 s each on 16 vCPUs (AMD EPYC)."]}